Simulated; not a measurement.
{"formula": "Zr2TiSn", "space_group": "P4/mmm", "property": "altermagnetism and spin splitting", "method": {"name": "r²SCAN", "program": "dft", "known_error": "Its classing of a given order agreed with a second analysis for all 137 antiferromagnets in our tests, so it is as sure as the calculated order and structure."}, "notes": ["The values leave out spin–orbit coupling.", "The remaining notes are on the crystal's structure and ground state.", "r²SCAN can give a metal moments that are too large, or that the real one lacks, and can choose the wrong order."], "structure": {"cell": {"a": 4.505, "c": 4.197}, "sites": [["Zr", "2e", 0, 0.5, 0.5], ["Ti", "1a", 0, 0, 0], ["Sn", "1c", 0.5, 0.5, 0]], "relaxed_in": "r²SCAN", "starting_structure": "a calculated one from the Alexandria database"}, "values": {"is_altermagnet": false, "largest_spin_moment_within_a_sphere_μB": 1.43}, "ground_state": {"method": "r²SCAN", "program": "dft", "energy_above_hull_meV_per_atom": 68, "magnetic_order": "antiferromagnetic"}, "notes_on_the_results": {"notes": ["In the calculated order, spins are opposed in all of the Ti–Ti pairs at 4.20 Å and in all at 4.50 Å. The real crystal's pattern can be another.", "It isn't an altermagnet, since a translation takes one spin's atoms to the other's, which makes the two spins' bands the same at every k-point. None of the orders that were searched is one."]}}